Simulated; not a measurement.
{"formula": "Hf2Cr4Ge5", "space_group": "Ibam", "property": "Bader charges", "method": {"name": "r²SCAN, with Bader's analysis of the density", "program": "our DFT code", "known_error": "In our tests on over 100 crystals, our DFT code's and VASP's mean charges of an element differed by 0.01 e in the median, and by about 0.3 e at most, in perchlorates, where our DFT code's match a calculation with all the electrons."}, "notes": ["Sites are numbered by element in the order of the structure's list, and are given only where an element's atoms differ by 0.05 e or more.", "A range is over the atoms of one site, which the magnetic order or its distortion makes unlike.", "A Bader charge is not an oxidation state: in a salt it's usually smaller, and in an alloy it also counts how the atoms share the space.", "Our own script averages the atoms' charges, and gives any maximum of the density on a bond between two like atoms of a non-metal or metalloid to those atoms.", "Electrons between the atoms, as in an electride, count as an atom's unless the density has a maximum there.", "The values leave out spin–orbit coupling.", "The remaining notes are on the crystal's structure and ground state.", "r²SCAN puts the magnetic metals Cr, Fe and Co too low in energy beside many of their compounds, so one that has been made can seem unstable, most of all where that element is among its competing phases.", "A non-collinear magnetic order, of which none was calculated, may be lower.", "r²SCAN can give a metal moments that are too large, or that the real one lacks, and can choose the wrong order.", "r²SCAN's large moments on Cr made several metals' volumes over 5% too large in our tests."], "caution": "The crystal's structure or ground state is in some doubt; see the notes after the results.", "structure": {"cell": {"a": 7.891, "b": 16.556, "c": 5.294}, "sites": [["Hf", "8j", 0.117, 0.1429, 0], ["Cr", "8g", 0, 0.307, 0.25], ["Cr", "8j", 0.2457, 0.4389, 0], ["Ge", "4a", 0, 0, 0.25], ["Ge", "8j", 0.0819, 0.567, 0], ["Ge", "8j", 0.203, 0.7896, 0]], "relaxed_in": "r²SCAN", "starting_structure": "a calculated one from the Materials Cloud three-dimensional crystals database, as copied in the data set Massive Atomic Diversity"}, "values": {"mean_charges_e": {"Hf": 1.43, "Cr": 0.63, "Ge": -1.07}, "charges_of_unlike_sites_e": {"Cr1": 0.59, "Cr2": 0.67, "Ge1": -1.16, "Ge2": -0.82, "Ge3": {"from": -1.31, "to": -1.25}}, "mean_basin_volumes_Å3": {"Hf": 14.5, "Cr": 11.9, "Ge": 19.3}}, "ground_state": {"method": "r²SCAN", "program": "our DFT code", "energy_above_hull_meV_per_atom": 4, "magnetic_order": "antiferromagnetic"}, "notes_on_the_results": {"notes": ["The remaining notes are on the crystal's structure and ground state.", "In its magnetic order, a distortion strains the crystal by up to 0.6% and shifts atoms by up to 0.06 Å, which is averaged out in the structure that is given."]}, "run_times": {"this_property": ["Our DFT code, r²SCAN single point with Bader charges (44 atoms, 240 k-points, spin-polarised): 16 min on 32 vCPUs (AMD EPYC)."]}}